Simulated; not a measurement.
{"formula": "Sr2InSbO6", "space_group": "Fm-3m", "property": "refractive index and optical absorption", "method": {"name": "r²SCAN by independent particles, moved to HSE06's gap, without excitons, local fields, phonons or spin–orbit coupling", "program": "dft", "known_error": "In our tests on 54 crystals with direct gaps over 1.2 eV, it missed the refractive index measured below the gap by 3% on average, while Abbe numbers were about a quarter too high, and absorption near the edge was often only half the measured."}, "notes": ["If p, d or f levels of Sb form a band edge, spin–orbit coupling mixes them, which can brighten a weak or forbidden transition, though not one that parity forbids.", "The onsets share the error of HSE06's gap. In our tests on 31 oxides and halides of Zn, Cd, Ga, In, Ge, Sn or Sb, HSE06's gap was nearly always narrower than the measured one, by 0.55 eV on average.", "The remaining notes are on the crystal's structure and ground state.", "The gap of an oxide of Zn, Cd, In or tetravalent Sn in r²SCAN is often half the real one."], "caution": "The crystal's structure or ground state is in some doubt; see the notes after the results.", "structure": {"cell": {"a": 8.146}, "sites": [["Sr", "8c", 0.25, 0.25, 0.25], ["In", "4a", 0, 0, 0], ["Sb", "4b", 0.5, 0.5, 0.5], ["O", "24e", 0.259, 0, 0]], "relaxed_in": "r²SCAN", "starting_structure": "a calculated one from the Materials Project"}, "values": {"refractive_index_at_long_wavelengths": 1.89, "electronic_permittivity": 3.57, "refractive_index_at_589_nm": 1.92, "abbe_number": 37, "onset_of_direct_absorption_at_1_per_μm_eV": 4.09, "onset_above_band_gap_eV": 0.89, "onset_of_direct_absorption_at_10_per_μm_eV": 5.38, "direct_absorption_at_589_nm_per_μm": 0, "efficiency_of_an_ideal_solar_cell_0.5_μm_thick_by_direct_absorption_percent": 0.0}, "ground_state": {"method": "r²SCAN", "program": "dft", "energy_above_hull_meV_per_atom": 40, "magnetic_order": "none"}, "notes_on_the_results": {"notes": ["Every transition is moved up by 0.96 eV, which makes the least direct gap 3.20 eV, as in HSE06. That is also its band gap.", "The transition across r²SCAN's least direct gap, at Γ, is forbidden or nearly so: its Kane energy 2|p|²/m is under 0.01 eV. The first transition at that point whose mean Kane energy is 1 eV or more lies 0.88 eV higher.", "Direct absorption that is under 1 per μm, but can still matter in a thick piece, begins at the least direct gap of 3.20 eV.", "Up to 10 eV, the mean ε₂, smoothed by 0.1 eV, has a peak of 6.0 at 9.1 eV.", "Sunlight (AM1.5G) offers 1.1 mA/cm² above the band gap of 3.20 eV, of which a film 500 nm thick on a mirror, with no reflection at its front, absorbs 0.0. With only the radiative loss of a perfect absorber with that gap, a film's efficiency would be 0.0%.", "The remaining notes are on the crystal's structure and ground state.", "The crystal lies 40 meV per atom above another structure of this formula, one from the Materials Project in space group P2_1/c."]}, "run_times": {"this_property": ["HSE06 single point (10 atoms, 4×4×4 k-mesh): 8 s on 16 vCPUs (AMD EPYC).", "r²SCAN single point with independent-particle optics (10 atoms, 5×5×5 k-mesh, 82 bands, k·p interpolation between the k-points): 17 s on 4 vCPUs (Intel Xeon).", "r²SCAN single point with independent-particle optics (10 atoms, 5×5×5 k-mesh, 1 k-point for the optics, 25 empty bands): 6 s on 4 vCPUs (Intel Xeon).", "Together these used 3.7 vCPU-minutes."]}}